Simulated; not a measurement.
{"material": "amorphous As₂₇Ge₂₇S₂₆Se₂₀", "nominal_atomic_percent": {"As": 27.0, "Ge": 27.0, "S": 26.0, "Se": 20.0}, "how_its_cells_were_made": "A learned potential (a NEP) cooled 6 melts of about 100 atoms (starting temperature 1200 K) at 0.7 K/ps, under 0.3 GPa, and another, PET-MAD, annealed them. VASP, in r²SCAN+rVV10 without spin, then relaxed each glass's atoms and volume at 0 K. The melts were cooled under a load, which was chosen to bring six trial glasses near their measured densities. So fast a quench leaves more disorder than a real glass has, and the composition may really crystallise or unmix.", "cell": "Number 5 of 6. One cell's values scatter about the glass's.", "atoms_in_the_cell": {"As": 26, "Ge": 26, "S": 25, "Se": 19}, "structure": {"method": "A learned potential's quench, last relaxed in r²SCAN+rVV10 by our DFT code.", "cubic_cell_side_angstrom": 13.642, "positions_angstrom": {"As": [[3.94, 0.38, 10.06], [10.48, 7.15, 3.11], [10.6, 2.58, 7.97], [7.55, 9.84, 1.51], [11.43, 7.41, 13.03], [7.76, 3.86, 1.72], [5.77, 11.09, 2.68], [4.24, 8.33, 1.55], [2.49, 4.28, 11.9], [9.1, 8.38, 10.26], [7.43, 11.88, 9.73], [12.77, 10.31, 10.22], [7.15, 2.16, 11.34], [6.64, 7.61, 2.08], [3.38, 3.53, 7.94], [5.94, 8.02, 9.67], [11.87, 0.08, 0.18], [5.7, 6.7, 7.59], [0.51, 10.8, 0.16], [10.59, 0.92, 9.74], [10.95, 3.12, 2.52], [0.32, 8.52, 1.26], [13.45, 3.22, 9.32], [2.22, 2.7, 10.02], [11.48, 8.76, 1.46], [7.4, 3.09, 9.01]], "Ge": [[1.44, 4.66, 3.91], [4.77, 4.66, 0.61], [4.56, 1.38, 7.93], [0.91, 7.01, 6.26], [11.74, 9.21, 8.28], [12.32, 11.49, 5.59], [10.97, 9.37, 11.59], [6.16, 13.56, 11.0], [4.59, 5.33, 11.1], [11.94, 1.03, 6.75], [8.65, 8.56, 6.3], [2.93, 8.21, 3.69], [13.52, 6.61, 9.6], [1.34, 0.35, 1.39], [1.63, 13.15, 6.6], [3.61, 11.78, 9.25], [5.75, 9.76, 4.73], [8.06, 10.3, 11.49], [5.68, 10.36, 8.73], [5.37, 4.57, 8.91], [6.94, 13.43, 2.61], [9.97, 13.49, 3.76], [3.43, 12.33, 12.83], [9.21, 5.88, 1.34], [12.0, 5.2, 3.34], [4.64, 2.27, 4.39]], "S": [[5.52, 13.09, 13.13], [2.91, 6.15, 4.84], [9.18, 7.12, 13.09], [11.73, 1.07, 4.49], [7.98, 0.13, 4.68], [1.81, 0.18, 12.68], [0.78, 8.84, 3.44], [1.55, 5.99, 8.26], [9.55, 9.77, 8.46], [6.89, 10.31, 6.64], [1.59, 11.61, 8.24], [10.72, 4.31, 0.61], [5.79, 4.54, 2.6], [4.89, 0.87, 2.64], [0.58, 1.43, 6.96], [7.95, 6.63, 7.4], [3.33, 10.73, 11.24], [12.48, 9.34, 6.2], [6.62, 7.7, 4.34], [6.22, 5.34, 12.7], [11.67, 6.98, 8.39], [6.76, 1.51, 7.56], [9.88, 11.08, 12.57], [11.69, 12.53, 7.44], [13.02, 12.23, 1.55]], "Se": [[6.38, 9.56, 13.04], [3.93, 7.59, 10.87], [10.58, 11.2, 4.05], [12.87, 1.27, 10.59], [0.76, 12.16, 4.65], [12.88, 4.85, 11.04], [0.3, 5.36, 1.97], [9.68, 0.22, 1.41], [3.51, 9.58, 5.54], [13.15, 2.0, 0.76], [13.2, 4.83, 5.48], [3.62, 2.77, 13.46], [8.87, 3.7, 3.81], [9.53, 2.1, 11.6], [3.94, 13.6, 6.07], [0.71, 8.58, 10.65], [2.31, 2.56, 3.51], [2.7, 11.15, 1.15], [3.1, 6.3, 0.88]]}}, "density": {"method": "The volume that VASP's r²SCAN+rVV10 gave after the learned potential's quench.", "known_error": "It was about 4% under the measured density in 32 chalcogenide glasses and films.", "g_per_cm3": 4.01}, "thermal_conductivity": {"method": "Calculated by the harmonic theory of Allen and Feldman, in r²SCAN+rVV10 without spin, by our plane-wave PAW DFT code. That relaxed the cell's atoms again at its volume, to 0.003 eV/Å, and found its force constants by perturbation theory, at 300 eV and Γ. They were interpolated to 4×4×4 wavevectors, with the long-ranged forces of the Born charges. A mode's diffusivity sums its couplings to the others by the heat flux, and we gave that sum's delta function a Gaussian's standard deviation of 0.52 meV, which is four spacings of the lower half of the modes. The modes have Bose–Einstein statistics, and the structure is frozen at every temperature. Anharmonicity, the long free paths of sound waves, any electrons' heat and a film's interfaces are left out.", "known_error": "It usually reads low, and it failed its check on changes. For about 35 chalcogenide glasses and films at room temperature, it gave a median of about 0.75 of the measured value, and 0.6 to 1.15 for eight in ten. Most bulk selenides read about 0.7, as did Ge₂Sb₂Te₅, the best-measured film, while one laboratory's films and two Te-rich glasses mostly read high. It followed the changes among bulk Ge–Ga–Se glasses, but among like tellurides it did worse than assuming none. Other temperatures are unchecked, and many such glasses soften or crystallise below 600 K.", "at_300_k_w_per_m_k": 0.188, "along_x_y_and_z_at_300_k_w_per_m_k": [0.214, 0.193, 0.158], "by_temperature_w_per_m_k": {"100 K": 0.163, "150 K": 0.177, "200 K": 0.183, "250 K": 0.186, "300 K": 0.188, "400 K": 0.19, "500 K": 0.191, "600 K": 0.192}}, "dielectric_response": {"method": "Perturbation theory in r²SCAN+rVV10 by our DFT code, on one shifted k-point, with the ions' part from the harmonic modes at Γ. One soft mode can dominate that part in a cell.", "known_error": "These weren't checked against measurements, and defect levels in a quenched cell's gap can inflate them. In 99 chalcogenide cells the electronic constant was a median 6% above that of a method in VASP, and the static one 9%. In this cell, the program warned that the k-points may be too few for this response.", "electronic_dielectric_constant": 8.78, "static_dielectric_constant": 13.3, "mean_born_charges_e": {"As": 0.42, "Ge": 2.28, "S": -1.82, "Se": -1.3}}, "run_times": ["r²SCAN+rVV10 relaxation, perturbation theory with a field and Allen–Feldman sums in our DFT code (96 atoms): 644 s on 16 vCPUs (AMD EPYC)."]}